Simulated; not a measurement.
{"formula": "Ba3Al2Ge4", "space_group": "C2/m", "property": "Bader charges", "method": {"name": "r²SCAN, with Bader's analysis of the density", "program": "our DFT code", "known_error": "In our tests on over 100 crystals, our DFT code's and VASP's mean charges of an element differed by 0.01 e in the median, and by about 0.3 e at most, in perchlorates, where our DFT code's match a calculation with all the electrons."}, "notes": ["Sites are numbered by element in the order of the structure's list, and are given only where an element's atoms differ by 0.05 e or more.", "A Bader charge is not an oxidation state: in a salt it's usually smaller, and in an alloy it also counts how the atoms share the space.", "Our own script averages the atoms' charges, and gives any maximum of the density on a bond between two like atoms of a non-metal or metalloid to those atoms.", "Electrons between the atoms, as in an electride, count as an atom's unless the density has a maximum there."], "caution": "The crystal's structure or ground state is in some doubt; see the notes after the results.", "structure": {"cell": {"a": 13.232, "b": 4.319, "c": 9.067, "beta": 109.56}, "sites": [["Ba", "2a", 0, 0, 0], ["Ba", "4i", 0.3984, 0, 0.3198], ["Al", "4i", 0.2932, 0, 0.6532], ["Ge", "4i", 0.12, 0, 0.3953], ["Ge", "4i", 0.2849, 0, 0.9447]], "relaxed_in": "r²SCAN", "starting_structure": "a calculated one from the Alexandria database"}, "values": {"mean_charges_e": {"Ba": 1.19, "Al": 1.43, "Ge": -1.61}, "charges_of_unlike_sites_e": {"Ba1": 1.23, "Ba2": 1.17, "Ge1": -2.11, "Ge2": -1.11}, "mean_basin_volumes_Å3": {"Ba": 28.0, "Al": 11.7, "Ge": 34.2}}, "ground_state": {"method": "r²SCAN", "program": "our DFT code", "energy_above_hull_meV_per_atom": 0, "magnetic_order": "none"}, "notes_on_the_results": {"notes": ["The remaining notes are on the crystal's structure and ground state.", "The ground state's bands, in r²SCAN, touch or overlap only slightly, and that functional can close a real gap."]}, "run_times": {"this_property": ["Our DFT code, r²SCAN single point with Bader charges (9 atoms, 400 k-points): 18 s on 16 vCPUs (AMD EPYC)."]}}